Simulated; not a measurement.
{"formula": "VS2", "space_group": "P6_3mc", "property": "magnetic ground state among collinear orders", "method": {"name": "r²SCAN+rVV10", "program": "dft", "known_error": "On metals of V to Ni other than oxides and halides in our tests, it told rightly whether a magnet has a net moment or is an antiferromagnet in 82 of 96, made strong magnets' net moments 14% too large on average, and gave moments to 13 of 22 that have no magnetic order. Its competing phases and elements may have used any of our builds. Put on one zero, their energies agreed within 0.13 meV per atom in nine of ten, but about one magnetic run in fifty ended in another state."}, "notes": ["The moments are spins alone, and a site's is that within a sphere whose radius is about 0.4 of its atom's shortest bond.", "A label such as S2 counts that element's sites, in the structure's order.", "The polarisation is averaged over about 0.1 eV.", "Moments that are too large can reverse the polarisation's sign, as they do in iron.", "In our tests, without rVV10, r²SCAN made most magnetic metals' net moments too large, a few by over half. A weak moment can be several times too large, and even a large one may not be real."], "caution": "Some of these results are doubtful; see the notes after them.", "values": {"magnetic_order": "ferromagnetic", "kind_of_order_is_decided_in_this_method": false, "net_moment_μB_per_formula_unit": 1.0, "magnetisation_T": 0.22, "site_moments_μB": {"V": 1.05, "S2": -0.1, "S1": -0.11}, "spin_polarisation_at_fermi_level_percent": 73, "list_of_orders": [{"order": "parallel spins", "energy_meV_per_magnetic_atom": 0}, {"order": "spins opposed in none of the V–V pairs at 3.25 Å and half at 6.14 Å", "energy_meV_per_magnetic_atom": 2.9}, {"order": "spins opposed in none of the V–V pairs at 3.25 Å and all at 6.14 Å", "energy_meV_per_magnetic_atom": 5.7}, {"order": "spins opposed in 1/3 of the V–V pairs at 3.25 Å and 1/6 at 6.14 Å", "energy_meV_per_magnetic_atom": 47}]}, "structure": {"cell": {"a": 3.253, "c": 11.69}, "sites": [["V", "2b", "1/3", "2/3", 0], ["S", "2a", 0, 0, 0.122], ["S", "2b", "1/3", "2/3", 0.3783]], "relaxed_in": "r²SCAN+rVV10", "starting_structure": "a calculated one from the Alexandria database"}, "ground_state": {"method": "r²SCAN+rVV10", "program": "dft", "energy_above_hull_meV_per_atom": 30}, "notes_on_the_results": {"notes": ["By their coarse meshes of k-points, the list's energies can be several meV off.", "The crystal's relaxation began in space group Cmc2_1 with 6 atoms in the primitive cell, and ended within 0.03 Å of the higher symmetry of space group P6_3mc.", "Another structure of this formula, one from the Materials Project in space group P6_3/mmc, lies 16 meV per atom below the crystal.", "The magnetic order is undecided, since the lowest states are too close to rank with confidence. One of them has opposed spins and no net moment, and the values are for another.", "This is the lowest state found from 15 collinear starts. The list's distances and energies, per V, are from rougher runs with fewer k-points, on the structure relaxed from parallel spins. With the two compared states relaxed and with the full k-points, the best other state lies 2.9 meV per V higher. The list leaves out further states, from +59 up.", "The V ions lie on a symmetry axis and, by a rough count from the net moment, may have their d level partly filled, and no run started from a Jahn–Teller distortion that alternates from ion to ion. So r²SCAN+rVV10 could have missed a gap that needs such a distortion, or an order of the orbitals or charges.", "The minority spin has a gap of 0.06 eV, with the Fermi level within 0.05 eV of its lower edge.", "The ground state's bands, in r²SCAN+rVV10, touch or overlap only slightly, and that functional can close a real gap."]}}